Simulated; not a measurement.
{"series": "The I2 stacking fault on (0 0 0 1) in wurtzite BeO, by biaxial strain", "what_changes": "the biaxial strain", "about": "These values are gathered from the members' own records, and the series may have further members that aren't given here. A pair of members is compared in the methods that have both. The methods disagree on it if two put it in opposite orders, each by more than any stated margin, and it's otherwise too close to tell if one is within that margin. Signs are counted likewise. A percentage is null where the mean size is within the margin. Agreement between methods doesn't show that they're right.", "quantities": [{"quantity": "the fault's energy, in mJ/m²", "methods_and_checks": [{"for": ["−2% of biaxial strain", "+2% of biaxial strain"], "about": "r²SCAN relaxed a member in the DFT code, with plane waves and PAW, and any other functional is a single point on that structure, scaled to its own volume but for HSE06 and TASK. The strain lies in the fault's plane, and the crystal is free along the normal. Against measured intrinsic, I2 and single Shockley faults in 20 semiconductors, the median error was 10% (6 mJ/m²) in r²SCAN, 11% in HSE06, 18% in PBEsol and 29% in LDA. r²SCAN missed by a factor of 1.7 to 4.6 in ZnO, where it was low, and in GaN, InN, BeO, ZnS and ZnSe, where it was high. Other stackings' energies weren't checked. The effect of strain or of carriers hasn't been checked against measurements."}, {"for": ["none"], "about": "r²SCAN relaxed a member in the DFT code, with plane waves and PAW, and any other functional is a single point on that structure, scaled to its own volume but for HSE06 and TASK. Against measured intrinsic, I2 and single Shockley faults in 20 semiconductors, the median error was 10% (6 mJ/m²) in r²SCAN, 11% in HSE06, 18% in PBEsol and 29% in LDA. r²SCAN missed by a factor of 1.7 to 4.6 in ZnO, where it was low, and in GaN, InN, BeO, ZnS and ZnSe, where it was high. Other stackings' energies weren't checked."}], "members": [{"member": "−2% of biaxial strain", "r2SCAN": 55.0, "HSE06": 64.8, "PBEsol": 50.4, "LDA": 45.5}, {"member": "none", "r2SCAN": 75.6, "HSE06": 87.6, "PBEsol": 70.6, "LDA": 65.9}, {"member": "+2% of biaxial strain", "r2SCAN": 101.0, "HSE06": 115.0, "PBEsol": 96.0, "LDA": 92.0}], "agreement": {"margin": 2.0, "all methods": {"on_each_member's_sign": {"agree": 3, "disagree": 0}, "on_each_pair's_order": {"agree": 3, "disagree": 0}}, "HSE06 against r2SCAN": {"on_each_member's_sign": {"agree": 3, "disagree": 0}, "on_each_pair's_order": {"agree": 3, "disagree": 0}, "mean_difference": 11.9, "mean_absolute_difference_as_percent_of_the_mean_size": 15.5, "mean_absolute_difference_in_changes_between_members_as_percent_of_their_mean_size": 9.1}, "PBEsol against r2SCAN": {"on_each_member's_sign": {"agree": 3, "disagree": 0}, "on_each_pair's_order": {"agree": 3, "disagree": 0}, "mean_difference": -4.87, "mean_absolute_difference_as_percent_of_the_mean_size": 6.3, "mean_absolute_difference_in_changes_between_members_as_percent_of_their_mean_size": 0.9}, "LDA against r2SCAN": {"on_each_member's_sign": {"agree": 3, "disagree": 0}, "on_each_pair's_order": {"agree": 3, "disagree": 0}, "mean_difference": -9.4, "mean_absolute_difference_as_percent_of_the_mean_size": 12.2, "mean_absolute_difference_in_changes_between_members_as_percent_of_their_mean_size": 1.5}}}, {"quantity": "the narrowing of the gap in the repeated cell, in eV", "methods_and_checks": [{"for": ["−2% of biaxial strain", "+2% of biaxial strain"], "about": "Repeating the fault confines an edge that it doesn't bind, which lessens a narrowing or makes it negative. A lone fault has no such part. r²SCAN relaxed a member in the DFT code, with plane waves and PAW, and any other functional is a single point on that structure, scaled to its own volume but for HSE06 and TASK. Against 12 measured falls of an exciton's energy at stacking faults, HSE06's narrowing had a median error of 23% (0.03 eV). It was within 15% for six of seven faults in 4H-SiC and 78% too large for the (4,1) fault, and 31 to 52% too small in GaN, ZnO and GaAs. Other boundaries' levels weren't checked. Cells half as long again moved five narrowings by 0.02 eV (14%) on average, and more than doubled 3C-SiC's, which is polar. The effect of strain or of carriers hasn't been checked against measurements."}, {"for": ["none"], "about": "Repeating the fault confines an edge that it doesn't bind, which lessens a narrowing or makes it negative. A lone fault has no such part. r²SCAN relaxed a member in the DFT code, with plane waves and PAW, and any other functional is a single point on that structure, scaled to its own volume but for HSE06 and TASK. Against 12 measured falls of an exciton's energy at stacking faults, HSE06's narrowing had a median error of 23% (0.03 eV). It was within 15% for six of seven faults in 4H-SiC and 78% too large for the (4,1) fault, and 31 to 52% too small in GaN, ZnO and GaAs. Other boundaries' levels weren't checked. Cells half as long again moved five narrowings by 0.02 eV (14%) on average, and more than doubled 3C-SiC's, which is polar."}], "members": [{"member": "−2% of biaxial strain", "HSE06": 0.408, "r2SCAN": 0.312, "TASK": 0.355}, {"member": "none", "HSE06": 0.058, "r2SCAN": 0.061, "TASK": 0.074}, {"member": "+2% of biaxial strain", "HSE06": 0.091, "r2SCAN": 0.09, "TASK": 0.112}], "agreement": {"margin": 0.01, "all methods": {"on_each_member's_sign": {"agree": 3, "disagree": 0}, "on_each_pair's_order": {"agree": 3, "disagree": 0}}, "r2SCAN against HSE06": {"on_each_member's_sign": {"agree": 3, "disagree": 0}, "on_each_pair's_order": {"agree": 3, "disagree": 0}, "mean_difference": -0.0313, "mean_absolute_difference_as_percent_of_the_mean_size": 18.0, "mean_absolute_difference_in_changes_between_members_as_percent_of_their_mean_size": 28.3}, "TASK against HSE06": {"on_each_member's_sign": {"agree": 3, "disagree": 0}, "on_each_pair's_order": {"agree": 3, "disagree": 0}, "mean_difference": -0.00533, "mean_absolute_difference_as_percent_of_the_mean_size": 16.2, "mean_absolute_difference_in_changes_between_members_as_percent_of_their_mean_size": 21.1}}}]}